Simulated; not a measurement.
{"formula": "Mn6O7F5", "space_group": "Amm2", "property": "magnetic ordering temperature, exchange couplings and magnons", "method": {"name": "r²SCAN+U (U = 1.7 eV on Mn) fit to collinear orders' energies, with a classical Monte Carlo", "program": "The DFT code and UppASD 6.0.2", "known_error": "On oxides and fluorides with a U it was mostly too low, and came within a quarter of the measured ordering temperature for 7 of 9 in our first test but only 1 of 11 in a second, where it gave 0.1 to 2 times the measured one, and it was far too high for a ferromagnetic iodide."}, "notes": ["These values belong to the calculated collinear order, which may well not be the real one, and another order would have others.", "The couplings are from the energies of collinear orders, with the relaxed crystal held. 23 runs were made, in cells of up to 36 atoms. The k-meshes have 48 to 100 points. The order's distortion, which is averaged out of the structure, is left out of these runs too. It lowers the calculated order, so the model can understate that order's stability and its ordering temperature.", "The model leaves out anisotropy, which can hold a collinear order against a small gain.", "The Curie–Weiss temperature is much rougher than an ordering temperature, and can have the wrong sign where couplings compete.", "A coupling's neighbours are the number of such pairs that an atom of its first site has, on average.", "With a U the couplings and magnons may still be too strong. Classical spins order too low, which can hide that in the temperature.", "An element's sites are numbered as they come in the structure.", "The remaining notes are on the crystal's structure and ground state.", "In our tests on oxides, the gap in r²SCAN with a U missed measured ones by 0.5 eV on average, and was about as often too wide as too narrow.", "r²SCAN+U can choose the wrong magnetic order, or give one to a crystal that really has none."], "caution": "Some of these results are doubtful; see the notes after them.", "values": {"curie_temperature_K": null, "mean_field_temperature_K": null, "curie_weiss_temperature_K": -97, "model_keeps_the_order": false, "magnon_bandwidth_meV": null, "mean_spins_with_what_they_induce_μB": {"Mn1": 3.0, "Mn2": 4.0, "Mn3": 4.0, "Mn4": 4.0}, "chief_couplings": [{"pair": "Mn3–Mn3", "distance_Å": 2.77, "neighbours": 1, "spins": "opposed", "J_meV": -41.8}, {"pair": "Mn1–Mn4", "distance_Å": 2.97, "neighbours": 2, "spins": "half opposed", "J_meV": -11.0}, {"pair": "Mn4–Mn4", "distance_Å": 3.0, "neighbours": 1, "spins": "opposed", "J_meV": -20.7}, {"pair": "Mn2–Mn3", "distance_Å": 3.08, "neighbours": 2, "spins": "half opposed", "J_meV": 4.6}, {"pair": "Mn1–Mn3", "distance_Å": 3.38, "neighbours": 4, "spins": "half opposed", "J_meV": 2.1}, {"pair": "Mn1–Mn3", "distance_Å": 3.53, "neighbours": 2, "spins": "half opposed", "J_meV": 3.9}, {"pair": "Mn1–Mn3", "distance_Å": 3.94, "neighbours": 2, "spins": "half opposed", "J_meV": 10.7}, {"pair": "Mn2–Mn4", "distance_Å": 3.43, "neighbours": 4, "spins": "half opposed", "J_meV": -1.7}, {"pair": "Mn2–Mn4", "distance_Å": 3.77, "neighbours": 2, "spins": "half opposed", "J_meV": -4.6}, {"pair": "Mn3–Mn4", "distance_Å": 3.76, "neighbours": 1, "spins": "opposed", "J_meV": -6.1}]}, "structure": {"cell": {"a": 8.928, "b": 6.16, "c": 6.928}, "sites": [["Mn", "2a", 0, 0, 0], ["Mn", "2b", 0.5, 0, 0.4747], ["Mn", "4c", 0.1552, 0, 0.4679], ["Mn", "4c", 0.3319, 0, 0.9756], ["O", "2a", 0, 0, 0.2811], ["O", "4e", 0.5, 0.1974, 0.97], ["O", "8f", 0.1623, 0.196, 0.987], ["F", "2a", 0, 0, 0.7188], ["F", "4c", 0.3224, 0, 0.6567], ["F", "4c", 0.3355, 0, 0.2815]], "relaxed_in": "r²SCAN+U (U = 1.7 eV on Mn)", "starting_structure": "a calculated one from the Materials Project"}, "ground_state": {"method": "r²SCAN+U", "program": "dft", "energy_above_hull_meV_per_atom": 36, "magnetic_order": "ferrimagnetic", "kind_of_order_is_decided_in_this_method": false}, "notes_on_the_results": {"notes": ["They are fitted to E = −Σ J e·e over pairs of unit vectors, so a positive J favours parallel spins. There are 16 couplings, out to 4.6 Å, which take in those of longer bonds. Of the couplings, 6 are too small to tell from none, and taken as none. The fit has no separate term for one bond within that reach, at 4.64 Å, so its coupling is either missing or taken in by others. The fit misses the energies by 1.1 meV per spin, where those energies span 36 meV per spin. So large a misfit could hide weak couplings that matter, so the results are rough.", "All of one atom's couplings add up to: Mn1 0.00, Mn2 0.00, Mn3 +47.8, Mn4 +26.7 meV. In such a sum each counts as positive where it favours this order. In the model, parallel spins lie 23 meV per spin above this order, with the structure held.", "Cooled in UppASD, the model ends in a spiral or canted state, 4.9 meV per spin below this order. That gain is 28.4% of the cooled state's energy. In that state the Mn1–Mn4 pairs at 2.97 Å that are parallel in this order have a mean cosine of −0.97, and the Mn1–Mn3 pairs at 3.94 Å that are opposed in this order have a mean cosine of +0.27.", "In a classical Monte Carlo (UppASD) the cooled state orders at 37 K, against 169 K in mean field. Since that state isn't the collinear order that was calculated, neither of its temperatures is given as a value. Many other orders have almost the same energy, and the order in which the simulated sample began may only be frozen in, so the Monte Carlo's figure is an upper bound. In a ferrimagnet the Curie–Weiss temperature describes only the susceptibility far above the transition, and says little about the transition itself.", "With the same couplings, quantum spins that all had one S would have mean-field and Curie–Weiss temperatures (S + 1)/S times as large as these classical ones. But the model's moments differ in size, and if the real spins do too, no such factor holds.", "The remaining notes are on the crystal's structure and ground state.", "Another structure of this formula, one from the Materials Project in space group Cm, lies 10 meV per atom below the crystal.", "The magnetic order is undecided, since the runs disagree on how the lowest states rank.", "In its magnetic order, a distortion shifts atoms by up to 0.03 Å, which is averaged out in the structure that is given."]}, "run_times": {"this_property": ["r²SCAN+U single point, 17 runs (spin-polarised): from 14 s (18 atoms, 100 k-points) to 73 s (36 atoms, 72 k-points) on 16 vCPUs, summing to 10 min.", "r²SCAN+U single point, 6 runs (18 atoms, 100 k-points, spin-polarised): 22 to 68 s each on 4 vCPUs, summing to 3.8 min.", "UppASD, classical Heisenberg Monte Carlo temperature scan with the model's ground state (6 spins and 22 couplings per cell, supercells of some thousands of spins): 25 s on 16 vCPUs (Intel Xeon).", "Together these used 3.1 vCPU-hours."]}}